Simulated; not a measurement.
{"formula": "WS2", "space_group": "P-6m2", "property": "point defect", "of": {"defect": "S on W's site", "site": ["W", "2h", "1/3", "2/3", 0.3233]}, "method": {"name": "DD-RSH-CAM supercell at one k-point, with the atoms held where r²SCAN+rVV10 left them after a search in PBEsol, and corrected for its size", "program": "VASP 6.6.1, with our DFT code for the band gap and the permittivities, and pydefect 0.10.1 for the correction"}, "notes": ["Charges from +2 to −2 were calculated, in a supercell of 81 atoms whose images lie 9.5 Å apart. There, at one mean-value k-point, away from Γ, VASP relaxed 18 defect structures with PBEsol, and then, with r²SCAN+rVV10, the best at each charge that the defect held. A relaxation stops, often at its first step in the second functional, once it is predicted to gain under 4 meV more in the first or 8 meV in the second, and that gain is counted. One that runs out of steps may have up to 50 meV left. The size correction (after Kumagai and Oba) uses a static permittivity of 4.8 to 12.9 by axis. Of two sites it is on the one that is lowest at a charge of +2, by 0.19 eV in PBEsol. Its other charges were started only there, and on another site its levels may differ.", "Only the nearest neighbours are listed, so longer bonds may be left out.", "The remaining notes are on the crystal's structure and ground state.", "The gap in r²SCAN+rVV10 is typically 20 to 30% too narrow, by our tests."], "caution": "Some of these results are doubtful; see the notes after them.", "values": {"host_band_gap_eV": 1.74, "stable_charges": [0, -1], "further_charges_may_be_stable": true, "transition_levels": [{"charges": "0/-1", "above_valence_band_eV": 1.1, "below_conduction_band_eV": 0.63}]}, "structure": {"cell": {"a": 3.169, "c": 19.319}, "sites": [["W", "1a", 0, 0, 0], ["W", "2h", "1/3", "2/3", 0.3233], ["S", "2g", 0, 0, 0.2424], ["S", "2g", 0, 0, 0.4042], ["S", "2h", "1/3", "2/3", 0.0809]], "relaxed_in": "r²SCAN+rVV10", "starting_structure": "a calculated one from the Alexandria database"}, "ground_state": {"method": "r²SCAN+rVV10", "program": "our DFT code", "energy_above_hull_meV_per_atom": 8, "magnetic_order": "none"}, "notes_on_the_results": {"notes": ["VASP then ran DD-RSH-CAM on three of the defect's structures and on the perfect cell, with the atoms held. Those are the states that were stable in r²SCAN or might become so, and the hybrid hasn't tested any other charge. The valence-band top is the perfect cell's highest level, moved by r²SCAN's step from its k-point to the true top, and the gap of 1.7 eV is DD-RSH-CAM's by our DFT code. These values leave out spin–orbit coupling, which narrows the ground state's gap by 0.07 eV. DD-RSH-CAM's share of exact exchange falls from 100% at short range to 10% at long range, which is the inverse of the crystal's electronic permittivity, and is half way between at 0.4 Å. Where a band edge is made of d levels whose shell isn't full, DD-RSH-CAM's gap can be far too wide: by 1 to 3 eV in the monoxides from MnO to NiO (Liu et al., 2020, J. Phys.: Condens. Matter 32, 015502). In our tests it is 0.7 eV too wide in TiO₂, whose shell is empty, and in LiCoO₂, whose cobalt has no moment, it is 6.5 eV where HSE06 gives 4.2.", "As the Fermi level rises through the gap, the defect's charge goes from 0 to −1. (0/−1) lies 1.10 eV above the valence-band top and 0.63 eV below the conduction-band bottom. No positive state was found to be stable in the gap.", "Counting from the valence-band top, the study from r²SCAN+rVV10's energies, in HSE06's gap of 1.7 eV, has (0/−1) at 0.92 eV; (−1/−2) at 1.31 eV. That puts (0/−1) 0.76 eV and (−1/−2) 0.37 eV below HSE06's conduction-band bottom.", "At a charge of 0, it has 4 S at 2.29 Å and 2 W at 2.60 Å, where W had 6 S at 2.41 Å (of which 2 S are now 3.00 to 3.08 Å away), and lies 0.7 Å off the site. At a charge of −1, with one unpaired electron and 74% of the atoms' spin on two W, it has 4 S at 2.30 Å and 2 W at 2.60 Å, where W had 6 S at 2.41 Å (of which 2 S are now 3.03 to 3.07 Å away), and lies 0.7 Å off the site.", "The study in r²SCAN has this doubt. By a count of its electrons it could be a donor, but no run at a positive charge gave a state that is counted. r²SCAN's valence band lies above HSE06's, and may cover a donor level. So any level near that band may be wrong, and a positive charge may be stable.", "The remaining notes are on the crystal's structure and ground state.", "The crystal lies 8 meV per atom above another structure of this formula, a measured one (COD 9012191) in space group P6_3/mmc."], "on_the_method": {"known_error": "This sort of defect wasn't checked systematically, but donors' levels deeper than 0.1 eV were 0.4 eV from measured ones on average, and anion vacancies' 0.2 eV."}}, "run_times": {"this_property": ["Our DFT code, r²SCAN DFPT permittivity and Born charges with their ground state (9 atoms, 162 k-points, further k-points of its own for the field's response): 20 s on 16 vCPUs (AMD EPYC).", "Our DFT code, RPA@r²SCAN dielectric matrix at one q-point with its ground state (9 atoms, 9 k-points, 701 empty bands, 150 eV screening cutoff): 27 s on 16 vCPUs (Intel Xeon).", "Our DFT code, DD-RSH-CAM single point (9 atoms, 162 k-points): 58 s on 16 vCPUs (Intel Xeon).", "Our DFT code, DD-RSH-CAM's screened stand-in single point with band energies (9 atoms, 162 k-points, bands at 2 k-points): 74 s on 16 vCPUs (Intel Xeon).", "Our DFT code, r²SCAN single point, 2 runs (9 atoms): 6 s (98 k-points) and 12 s (288 k-points) on 4 vCPUs (AMD EPYC).", "Our DFT code, r²SCAN single point with band energies, 3 runs (9 atoms, 98 k-points): from 6 s (bands at 8 k-points) to 14 s (bands at 67 k-points) on 4 vCPUs (AMD EPYC), summing to 29 s.", "Our DFT code, HSE06 single point with band energies (9 atoms, 162 k-points, bands at 2 k-points): 59 s on 16 vCPUs (Intel Xeon).", "Our DFT code, r²SCAN single point with band energies (9 atoms, 162 k-points, bands at 4 k-points): 9 s on 4 vCPUs (Intel Xeon).", "Our DFT code, r²SCAN DFPT Γ-point phonons, permittivity and Born charges with their ground state (9 atoms, 162 k-points, further k-points of its own for the field's response): 32 s on 16 vCPUs (Intel Xeon).", "pydefect, finite-size charge corrections, 17 runs: 2 to 3 s each on 4 vCPUs, summing to 41 s.", "Its runs, timed or not, include those on the perfect crystal, and the semilocal search for the defect's structures."]}}